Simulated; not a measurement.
{"material": "Hf0.5Zr0.5O2 with Y on 3.12% of the cation sites and H on 1.56% of the anion sites, stress-free", "wanted": "its permittivity, stiffness and piezoelectric constants", "series": ["Hf0.5Zr0.5O2 with 1 Y on cation sites and 1 X on anion sites, in a cell of 32 formula units, stress-free: the element X changes", "Hf0.5Zr0.5O2 with 1 X on cation sites and 1 H on anion sites, in a cell of 32 formula units, stress-free: the element X changes", "Fluorite oxides with 1 Y on cation sites and 1 H on anion sites, in a cell of 32 formula units, stress-free: the host changes", "Hf0.5Zr0.5O2 with n Y on cation sites and n H on anion sites, in a cell of 32 formula units, stress-free: the number n changes"], "method": "Plane-wave PAW DFT in our DFT code, at 0 K, in a neutral periodic cell of 32 formula units, Zr16Hf15YO63H, with a smooth cutoff centred at 570 eV (510 in HSE06). Structures were searched with the learned potential PET-MAD, and relaxed on the forces of r²SCAN+rVV10. The cations are in one fixed quasi-random arrangement. Vacancies and guest anions are on the lowest sites that a search of each stress-free phase found. The search for the tetragonal phase leans against forms in which Hf and Zr lose their eighth bond, so such a form can lie lower. The cell's edges are relaxed and its angles held, but for the monoclinic one. Values in r²SCAN, PBEsol, LDA and HSE06 are each relaxed again in that functional, on its own lattice. Gaps are between the last filled and the first empty level on four k-points that include Γ, after a search for lower electronic states. Optical permittivities and Born charges are by perturbation theory, on k-points that our DFT code refines. The ions' harmonic response, the stiffness and the Berry phases are by finite differences on the k-point (¼, ¼, ¼), and in HSE06 on those four points.", "definitions": "Permittivities are relative and at fixed strain, stiffnesses are at fixed field, and piezoelectric constants are the proper ones. All are those of one domain, with no part from moving walls, hopping defects or a change of phase. Axes 1, 2 and 3 are x, y and z, which lie along or near each cell's a, b and c. In the polar phase a is the long axis, and c points along the polarisation as counted from the fluorite structure. The tetragonal phase has a cell like the fluorite's, and its fourfold axis is that of its largest shift, which is usually a. d33f is along c, with the plane across it clamped. A mean is a third of the trace. The effective polar frequency is that at which one vibration with all the Born charges' strength would give the ions' part of the permittivity. The shifts are means along axis 3, for a field or a strain along it, and linearity is tested only there. Coordinations are Hoppe's effective ones.", "known_errors": ["Mean errors of r²SCAN+rVV10 against measurements at room temperature, with marks that were set beforehand: monoclinic and polar fluorites' static permittivity, 17% on 4 values (mark 25%); bulk yttria-stabilised zirconia's static permittivity, 21% on 4 values (mark 20%) and 44% on 1 change with doping, which misses; doped tetragonal and cubic films' static permittivity, 41% on 6 values (mark 25%), which misses; yttria-stabilised zirconia's optical permittivity, 9% on 1 value (mark 10%).", "For HfO2 and its alloys alone, the sizes were off by these amounts: static permittivity −31 to +145% (8 values).", "For ZrO2 and its alloys alone, the sizes were off by these amounts: static permittivity −11 to +27% (6 values); optical permittivity +9% (1 value).", "Laboratories differ by up to about half on these permittivities. Stiffnesses, piezoelectric constants, strained films and uncompensated vacancies weren't checked against measurements.", "Against denser k-meshes, in one or two doped cells, the semilocal permittivities, stiffnesses and e33 moved by 0.2% at most, and the shears' e by under 2%, but the one k-point splits tetragonal HfO2's two equal principal values by up to 6%.", "In 16 polar cells VASP, along our DFT code's patterns of shifts, differed on average by 2.9% in the ions' part of ε33, 3.7% in e33 and 0.6% in C33.", "In 3 doped hafnias, the standard deviation between two or three quasi-random arrangements was 0 to 2% in the monoclinic phase's mean static permittivity, 1 to 5% in the polar one's, 18 to 39% in the tetragonal one's and 7 to 43% in e33.", "In 5 doped zirconias, the standard deviation between two or three quasi-random arrangements was 0 to 1% in the monoclinic phase's mean static permittivity, 1 to 10% in the polar one's, 2 to 7% in the tetragonal one's and 3 to 32% in e33."], "doubts": ["Some of these results are doubtful; see the notes after them."], "phases": {"polar orthorhombic (Pca2₁)": {"mean_static_permittivity": {"r²SCAN+rVV10": 22.9, "r²SCAN": 23.6, "PBEsol": 24.2, "LDA": 22.7, "HSE06": 22.7}, "static_permittivity_11_22_33": {"r²SCAN+rVV10": [19.9, 24.4, 24.3], "r²SCAN": [20.4, 25.4, 25.1], "PBEsol": [21.1, 26.4, 25.1], "LDA": [19.9, 24.7, 23.6], "HSE06": [19.5, 24.3, 24.1]}, "mean_optical_permittivity": {"r²SCAN+rVV10": 4.88, "r²SCAN": 4.86, "PBEsol": 5.32, "LDA": 5.32, "HSE06": 4.54}, "e33_C_per_m2": {"r²SCAN+rVV10": -1.49, "r²SCAN": -1.33, "PBEsol": -1.41, "LDA": -1.59, "HSE06": -1.29}, "e31_C_per_m2": {"r²SCAN+rVV10": -1.52, "r²SCAN": -1.78, "PBEsol": -1.45, "LDA": -1.13, "HSE06": -1.82}, "e32_C_per_m2": {"r²SCAN+rVV10": -1.63, "r²SCAN": -1.63, "PBEsol": -1.55, "LDA": -1.5, "HSE06": -1.54}, "e15_C_per_m2": {"r²SCAN+rVV10": -0.22, "r²SCAN": -0.27, "PBEsol": -0.22, "LDA": -0.14, "HSE06": -0.29}, "e24_C_per_m2": {"r²SCAN+rVV10": 0.66, "r²SCAN": 0.66, "PBEsol": 0.71, "LDA": 0.72, "HSE06": 0.57}, "d33_pm_per_V": {"r²SCAN+rVV10": -2.4, "r²SCAN": -1.7, "PBEsol": -2.3, "LDA": -3.0, "HSE06": -1.6}, "d31_pm_per_V": {"r²SCAN+rVV10": -2.2, "r²SCAN": -3.5, "PBEsol": -2.2, "LDA": -0.8, "HSE06": -3.8}, "d32_pm_per_V": {"r²SCAN+rVV10": -2.5, "r²SCAN": -2.3, "PBEsol": -2.5, "LDA": -2.4, "HSE06": -2.0}, "d15_pm_per_V": {"r²SCAN+rVV10": -2.4, "r²SCAN": -3.2, "PBEsol": -2.6, "LDA": -1.5, "HSE06": -3.4}, "d24_pm_per_V": {"r²SCAN+rVV10": 7.3, "r²SCAN": 7.4, "PBEsol": 8.4, "LDA": 8.1, "HSE06": 6.2}, "d33f_pm_per_V": {"r²SCAN+rVV10": -3.88, "r²SCAN": -3.44, "PBEsol": -3.8, "LDA": -4.16, "HSE06": -3.22}, "C11_C22_C33_GPa": {"r²SCAN+rVV10": [386, 397, 386], "r²SCAN": [364, 396, 390], "PBEsol": [371, 382, 372], "LDA": [408, 401, 384], "HSE06": [361, 408, 401]}, "C23_C13_C12_GPa": {"r²SCAN+rVV10": [130, 115, 151], "r²SCAN": [129, 107, 140], "PBEsol": [128, 115, 148], "LDA": [136, 132, 167], "HSE06": [131, 104, 139]}, "C44_C55_C66_GPa": {"r²SCAN+rVV10": [91, 91, 129], "r²SCAN": [89, 85, 124], "PBEsol": [84, 85, 122], "LDA": [89, 94, 132], "HSE06": [92, 84, 124]}, "Hill_bulk_and_shear_moduli_GPa": {"r²SCAN+rVV10": [218, 112], "r²SCAN": [211, 109], "PBEsol": [212, 105], "LDA": [229, 112], "HSE06": [212, 111]}, "gap_eV": {"r²SCAN+rVV10": 4.55, "r²SCAN": 4.55, "PBEsol": 4.0, "LDA": 4.02, "HSE06": 5.7}, "lattice_constants_A": {"r²SCAN+rVV10": [5.255, 5.047, 5.074], "r²SCAN": [5.27, 5.059, 5.089], "PBEsol": [5.245, 5.042, 5.067], "LDA": [5.2, 5.005, 5.025], "HSE06": [5.26, 5.053, 5.082]}, "what_explains_them_in_r²SCAN+rVV10": {"volume_per_cation_site_A3": 33.64, "density_g_per_cm3": 8.074, "by_element": {"Y": {"coordination": 6.9, "bond_A": 2.25, "bader_charge_e": 2.23, "mean_born_charge_e": 3.9, "shift_against_O_pm_per_MV_per_cm": 0.96, "shift_against_O_pm_per_percent_of_strain": -1.87}, "Hf": {"coordination": 6.8, "bond_A": 2.132, "bader_charge_e": 2.73, "mean_born_charge_e": 5.24, "shift_against_O_pm_per_MV_per_cm": 0.76, "shift_against_O_pm_per_percent_of_strain": -1.05}, "Zr": {"coordination": 6.7, "bond_A": 2.144, "bader_charge_e": 2.69, "mean_born_charge_e": 5.31, "shift_against_O_pm_per_MV_per_cm": 0.81, "shift_against_O_pm_per_percent_of_strain": -1.08}, "O": {"coordination": 3.4, "bond_A": 2.139, "bader_charge_e": -1.36, "mean_born_charge_e": -2.64}, "H": {"coordination": 3.0, "bond_A": 2.144, "bader_charge_e": -0.65, "mean_born_charge_e": -0.95, "shift_against_O_pm_per_MV_per_cm": -0.64, "shift_against_O_pm_per_percent_of_strain": 1.18}}, "largest_shear_stress_that_the_held_shape_leaves_GPa": 0.3, "anions'_mean_polar_shift_A": 0.283, "vacancies'_and_guest_anions'_sites": [{"what": "H", "bonded_sites": ["Hf", "Y", "Zr"], "nearest_dopant_A": 2.0}], "effective_polar_frequency_per_cm": 311, "ions'_part_of_the_permittivity_33": {"linear": 19.5, "between fields of ±1 MV/cm": 19.5}, "with_the_ions_clamped": {"e33_C_per_m2": 0.62, "C33_GPa": 432}, "ions'_part_of_e33_C_per_m2": {"linear": -2.11, "between strains of ±0.5%": -2.12}}}, "tetragonal (P4₂/nmc)": {"mean_static_permittivity": {"r²SCAN+rVV10": 60.1, "r²SCAN": 81.4, "PBEsol": 63.5, "LDA": 45.6, "HSE06": 64.7}, "static_permittivity's_principal_values": {"r²SCAN+rVV10": [18.0, 79.9, 82.5], "r²SCAN": [18.0, 108.8, 117.3], "PBEsol": [19.3, 84.5, 86.6], "LDA": [19.7, 57.5, 59.5], "HSE06": [18.3, 86.1, 89.7]}, "mean_optical_permittivity": {"r²SCAN+rVV10": 4.93, "r²SCAN": 4.9, "PBEsol": 5.38, "LDA": 5.4, "HSE06": 4.59}, "Hill_bulk_and_shear_moduli_GPa": {"r²SCAN+rVV10": [197, 72]}, "gap_eV": {"r²SCAN+rVV10": 4.69, "r²SCAN": 4.72, "PBEsol": 4.06, "LDA": 3.96, "HSE06": 5.73}, "lattice_constants_A": {"r²SCAN+rVV10": [5.19, 5.071, 5.072], "r²SCAN": [5.217, 5.082, 5.084], "PBEsol": [5.173, 5.063, 5.065], "LDA": [5.108, 5.023, 5.025], "HSE06": [5.197, 5.073, 5.074]}, "share_of_Hf_and_Zr_with_eight_bonds_of_those_that_vacancies_allow": {"r²SCAN+rVV10": 1.0, "r²SCAN": 1.0, "PBEsol": 1.0, "LDA": 1.0, "HSE06": 1.0}, "what_explains_them_in_r²SCAN+rVV10": {"volume_per_cation_site_A3": 33.38, "density_g_per_cm3": 8.139, "by_element": {"Y": {"coordination": 7.6, "bond_A": 2.269, "bader_charge_e": 2.23, "mean_born_charge_e": 3.88, "shift_against_O_pm_per_MV_per_cm": 1.55}, "Hf": {"coordination": 6.6, "bond_A": 2.138, "bader_charge_e": 2.73, "mean_born_charge_e": 5.3, "shift_against_O_pm_per_MV_per_cm": 3.24}, "Zr": {"coordination": 6.7, "bond_A": 2.155, "bader_charge_e": 2.7, "mean_born_charge_e": 5.4, "shift_against_O_pm_per_MV_per_cm": 2.86}, "O": {"coordination": 3.3, "bond_A": 2.15, "bader_charge_e": -1.36, "mean_born_charge_e": -2.68}, "H": {"coordination": 2.8, "bond_A": 2.153, "bader_charge_e": -0.64, "mean_born_charge_e": -0.95, "shift_against_O_pm_per_MV_per_cm": -7.39}}, "largest_shear_stress_that_the_held_shape_leaves_GPa": 0.3, "anions'_mean_tetragonal_shift_along_a_b_c_A": [0.26, 0.01, 0.02], "vacancies'_and_guest_anions'_sites": [{"what": "H", "bonded_sites": ["Hf", "Hf", "Y", "Zr"], "nearest_dopant_A": 2.1}], "effective_polar_frequency_per_cm": 179, "ions'_part_of_the_permittivity_33": {"linear": 75.2, "between fields of ±1 MV/cm": 74.9}}}, "monoclinic (P2₁/c)": {"mean_static_permittivity": {"r²SCAN+rVV10": 18.3, "r²SCAN": 18.6, "PBEsol": 19.2, "LDA": 18.2, "HSE06": 17.9}, "static_permittivity's_principal_values": {"r²SCAN+rVV10": [15.1, 19.1, 20.6], "r²SCAN": [15.5, 19.4, 21.0], "PBEsol": [15.8, 19.9, 21.7], "LDA": [15.0, 19.0, 20.7], "HSE06": [15.2, 18.5, 20.1]}, "mean_optical_permittivity": {"r²SCAN+rVV10": 4.72, "r²SCAN": 4.68, "PBEsol": 5.11, "LDA": 5.12, "HSE06": 4.38}, "Hill_bulk_and_shear_moduli_GPa": {"r²SCAN+rVV10": [183, 96]}, "gap_eV": {"r²SCAN+rVV10": 4.34, "r²SCAN": 4.34, "PBEsol": 3.77, "LDA": 3.77, "HSE06": 5.49}, "lattice_constants_A": {"r²SCAN+rVV10": [5.288, 5.121, 5.208], "r²SCAN": [5.323, 5.145, 5.204], "PBEsol": [5.292, 5.123, 5.195], "LDA": [5.238, 5.078, 5.163], "HSE06": [5.32, 5.148, 5.188]}, "what_explains_them_in_r²SCAN+rVV10": {"angles_deg": [90.0, 90.0, 99.2], "volume_per_cation_site_A3": 34.81, "density_g_per_cm3": 7.803, "by_element": {"Y": {"coordination": 6.9, "bond_A": 2.241, "bader_charge_e": 2.22, "mean_born_charge_e": 3.86, "shift_against_O_pm_per_MV_per_cm": 0.48}, "Hf": {"coordination": 6.7, "bond_A": 2.127, "bader_charge_e": 2.72, "mean_born_charge_e": 5.16, "shift_against_O_pm_per_MV_per_cm": 0.52}, "Zr": {"coordination": 6.7, "bond_A": 2.14, "bader_charge_e": 2.68, "mean_born_charge_e": 5.24, "shift_against_O_pm_per_MV_per_cm": 0.54}, "O": {"coordination": 3.4, "bond_A": 2.137, "bader_charge_e": -1.35, "mean_born_charge_e": -2.61}, "H": {"coordination": 2.8, "bond_A": 2.127, "bader_charge_e": -0.64, "mean_born_charge_e": -0.89, "shift_against_O_pm_per_MV_per_cm": 0.04}}, "vacancies'_and_guest_anions'_sites": [{"what": "H", "bonded_sites": ["Hf", "Y", "Zr"], "nearest_dopant_A": 2.0}], "effective_polar_frequency_per_cm": 352, "ions'_part_of_the_permittivity_33": {"linear": 14.3, "between fields of ±1 MV/cm": 14.3}}}}, "changes": {"from": "Hf0.5Zr0.5O2, stress-free", "the polar phase's mean static permittivity": {"r²SCAN+rVV10": 0.0, "r²SCAN": 0.0, "PBEsol": 0.0, "LDA": 0.0, "HSE06": 0.0, "methods_agree_on_the_sign": "too close to tell"}, "the polar phase's e33, in C/m²": {"r²SCAN+rVV10": 0.03, "r²SCAN": 0.04, "PBEsol": 0.03, "LDA": 0.02, "HSE06": 0.06, "methods_agree_on_the_sign": "yes"}, "the polar phase's d33 with its plane clamped, in pm/V": {"r²SCAN+rVV10": 0.0, "r²SCAN": 0.04, "PBEsol": 0.02, "LDA": 0.0, "HSE06": 0.1, "methods_agree_on_the_sign": "too close to tell"}, "the tetragonal phase's mean static permittivity": {"r²SCAN+rVV10": -0.1, "r²SCAN": 4.1, "PBEsol": 0.1, "LDA": -0.6, "HSE06": 1.8, "methods_agree_on_the_sign": "no"}, "the monoclinic phase's mean static permittivity": {"r²SCAN+rVV10": -0.2, "r²SCAN": -0.2, "PBEsol": -0.2, "LDA": -0.3, "HSE06": -0.2, "methods_agree_on_the_sign": "too close to tell"}}, "r²SCAN+rVV10_structure_of_the_polar_phase": {"cell_A": [[10.509, 0.0, 0.0], [0.0, 10.095, 0.0], [0.0, 0.0, 10.148]], "fractional_positions": {"Y": "0.9879 0.9927 0.9969", "Hf": "0.9836 0.9903 0.5002; 0.0157 0.7597 0.2502; 0.9826 0.4922 0.5006; 0.0147 0.2592 0.7474; 0.7338 0.7584 0.4997; 0.7323 0.2579 0.4997; 0.5164 0.7573 0.7499; 0.5160 0.7591 0.2499; 0.4854 0.4926 0.9996; 0.4839 0.4913 0.4997; 0.5158 0.2581 0.7496; 0.2656 0.9895 0.2515; 0.2347 0.7575 0.0002; 0.2337 0.7584 0.4996; 0.2395 0.2622 0.9985", "Zr": "0.0149 0.7570 0.7491; 0.9854 0.4913 0.9992; 0.0143 0.2627 0.2569; 0.7652 0.9913 0.7481; 0.7667 0.9906 0.2508; 0.7352 0.7594 0.0012; 0.7641 0.4908 0.7500; 0.7656 0.4930 0.2495; 0.7334 0.2581 0.0001; 0.4835 0.9909 0.0000; 0.4838 0.9898 0.5012; 0.5153 0.2581 0.2506; 0.2641 0.9885 0.7522; 0.2658 0.4917 0.7486; 0.2662 0.4933 0.2498; 0.2349 0.2572 0.4993", "O": "0.8645 0.8531 0.8712; 0.8829 0.8544 0.6226; 0.8680 0.8546 0.3765; 0.8790 0.8481 0.1286; 0.9342 0.5869 0.8177; 0.8169 0.5898 0.5679; 0.9351 0.5893 0.3196; 0.8153 0.5864 0.0661; 0.8661 0.3534 0.8735; 0.8826 0.3543 0.6232; 0.8657 0.3553 0.3759; 0.8875 0.3551 0.1246; 0.9284 0.0931 0.8063; 0.8142 0.0873 0.5613; 0.9377 0.0877 0.3166; 0.8149 0.0957 0.0755; 0.6147 0.8935 0.8746; 0.6324 0.8914 0.6244; 0.6160 0.8924 0.3753; 0.6320 0.8953 0.1253; 0.6827 0.6594 0.8185; 0.5673 0.6582 0.5696; 0.6845 0.6613 0.3191; 0.5662 0.6593 0.0715; 0.6140 0.3942 0.8741; 0.6325 0.3927 0.6243; 0.6163 0.3947 0.3757; 0.6340 0.3944 0.1244; 0.6798 0.1592 0.8196; 0.5659 0.1589 0.5710; 0.6831 0.1604 0.3208; 0.5626 0.1604 0.0691; 0.3678 0.8523 0.8751; 0.3824 0.8527 0.6253; 0.3662 0.8538 0.3748; 0.3840 0.8556 0.1254; 0.4347 0.5888 0.8196; 0.3171 0.5893 0.5678; 0.4352 0.5901 0.3195; 0.3171 0.5886 0.0681; 0.3664 0.3540 0.8738; 0.3848 0.3543 0.6236; 0.3661 0.3566 0.3737; 0.3856 0.3564 0.1226; 0.4295 0.0912 0.8198; 0.3150 0.0886 0.5704; 0.4326 0.0888 0.3197; 0.3083 0.0898 0.0705; 0.1225 0.8845 0.8706; 0.1323 0.8938 0.6225; 0.1168 0.8949 0.3755; 0.1382 0.8891 0.1286; 0.1828 0.6540 0.8229; 0.0683 0.6580 0.5690; 0.1843 0.6608 0.3204; 0.0675 0.6578 0.0722; 0.1167 0.3895 0.8758; 0.1328 0.3929 0.6249; 0.1159 0.3965 0.3767; 0.1360 0.3869 0.1253; 0.1747 0.1525 0.8322; 0.0662 0.1597 0.5686; 0.1832 0.1604 0.3164", "H": "0.0707 0.1720 0.0792"}}, "notes_on_the_results": {"doubts": ["The methods disagree widely on the tetragonal phase's mean static permittivity: from 45.6 to 81.4."]}, "run_times": ["one phase's search with PET-MAD, and its r²SCAN+rVV10 relaxations in our DFT code, 6 runs (96 atoms): 476 to 1,269 s each on 8 vCPUs (AMD EPYC, Intel Xeon).", "r²SCAN+rVV10 relaxations and responses to fields and strains, for 3 phases, in our DFT code (96 atoms): 3,000 s on 16 vCPUs (AMD EPYC).", "the phases relaxed again in r²SCAN, in our DFT code, with steps from PET-MAD (96 atoms): 398 s on 8 vCPUs (Intel Xeon).", "r²SCAN relaxations and responses to fields and strains, for 3 phases, in our DFT code (96 atoms): 2,958 s on 16 vCPUs (Intel Xeon).", "the phases relaxed again in PBEsol, in our DFT code, with steps from PET-MAD (96 atoms): 117 s on 8 vCPUs (AMD EPYC).", "PBEsol relaxations and responses to fields and strains, for 3 phases, in our DFT code (96 atoms): 1,189 s on 16 vCPUs (AMD EPYC).", "the phases relaxed again in LDA, in our DFT code, with steps from PET-MAD (96 atoms): 118 s on 8 vCPUs (AMD EPYC).", "LDA relaxations and responses to fields and strains, for 3 phases, in our DFT code (96 atoms): 968 s on 16 vCPUs (AMD EPYC).", "HSE06 relaxations and responses to fields and strains, for 3 phases, in our DFT code (96 atoms): 468 s on one H100."]}